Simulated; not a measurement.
{"formula": "Fe6Ge2C", "space_group": "P4/mmm", "property": "electric field gradients and quadrupole couplings", "method": {"name": "r²SCAN", "program": "dft", "known_error": "In our tests on 74 crystals, none a known magnet or with a U, 83 quadrupole couplings lay typically 10% from the measured ones, but small ones can be far off, and in four salts with nearly degenerate d orbitals Fe's Mössbauer splittings were mostly 1.6 to 3 times too large."}, "notes": ["The gradients are for atoms at rest. Vzz is the tensor's principal value of largest size. A coupling is the size of eQVzz/h, for the isotope's tabulated quadrupole moment Q (Stone, IAEA, INDC(NDS)-0833, 2021). A site's number counts its element's sites in the structure's order.", "The gradients are those of the magnetic state, whose order, uneven filling of the orbitals or slight distortion can give a site a gradient or an asymmetry that the structure's symmetry forbids. Where it makes a site's atoms differ, the largest is given. An NQR line leaves out the hyperfine field of that order, which would split it.", "The remaining notes are on the crystal's structure and ground state.", "r²SCAN puts the magnetic metals Cr, Fe and Co too low in energy beside many of their compounds, so one that has been made can seem unstable, most of all where that element is among its competing phases.", "r²SCAN can give a metal moments that are too large, or that the real one lacks, and can choose the wrong order."], "caution": "Some of these results are doubtful; see the notes after them.", "structure": {"cell": {"a": 3.856, "c": 7.067}, "sites": [["Fe", "2e", 0, 0.5, 0.5], ["Fe", "2f", 0, 0.5, 0], ["Fe", "2g", 0, 0, 0.275], ["Ge", "2h", 0.5, 0.5, 0.259], ["C", "1a", 0, 0, 0]], "relaxed_in": "r²SCAN", "starting_structure": "a calculated one from the Alexandria database"}, "values": {"sites": {"Fe1": {"Vzz_1e21_V_per_m2": -6.47, "asymmetry": 0.02}, "Fe2": {"Vzz_1e21_V_per_m2": -8.52, "asymmetry": 0.78}, "Fe3": {"Vzz_1e21_V_per_m2": -7.17, "asymmetry": 0.0}, "Ge": {"Vzz_1e21_V_per_m2": 1.76, "asymmetry": 0.0, "Vzz_axis": "along c", "isotope": "73Ge", "quadrupole_coupling_size_MHz": 8.35, "highest_NQR_line_MHz": 1.39}, "C": {"Vzz_1e21_V_per_m2": -0.46, "asymmetry": 0.0}}}, "ground_state": {"method": "r²SCAN", "program": "dft", "energy_above_hull_meV_per_atom": 155, "magnetic_order": "ferrimagnetic", "kind_of_order_is_decided_in_this_method": false}, "notes_on_the_results": {"notes": ["By Löwdin's projections, Ge's p orbital along the axis of Vzz holds 1.05 electrons, and the two across it 1.13 each on average. These counts move charge from anions to cations, so they compare only between sites with like neighbours, and to about 0.03 electron. In our tests an imbalance of under 0.2 electron followed the gradient poorly.", "At Fe1, Fe2, Fe3 and C, a coarser mesh of k-points may change the gradient by up to a quarter, or by 0.04 × 10²¹ V/m² where it is small.", "The remaining notes are on the crystal's structure and ground state.", "The magnetic order is undecided, since the lowest states are too close to rank with confidence."]}, "run_times": {"this_property": ["r²SCAN single point with electric field gradients, 2 runs (9 atoms, spin-polarised): 45 s (1,728 k-points) and 2.0 min (3,600 k-points) on 16 vCPUs.", "r²SCAN single point (9 atoms, 810 k-points, spin-polarised): 2.7 min on 4 vCPUs (Intel Xeon).", "Together these used 55 vCPU-minutes."]}}